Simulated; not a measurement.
{"formula": "Zn2GeTe4", "space_group": "I-42m", "property": "dielectric response", "method": {"name": "r²SCAN perturbation theory for the field, and r²SCAN+rVV10 finite displacements for the vibrations, at 0 K", "program": "dft", "known_error": "In our tests against measurements, in r²SCAN, electronic permittivities of main-group and closed-shell compounds were typically 4% too high (65 crystals), and static ones under 20 were 4% off (85, mostly measured at room temperature)."}, "notes": ["In our tests on crystals that have gaps under 1.5 eV and no Pb or Bi, the electronic permittivity was up to 40% off.", "The indices and the reflectance, at normal incidence, hold well below the gap and above the vibrations, and the polarisability is by Clausius and Mossotti's relation. A single permittivity is a mean over directions, and the single index and the reflectance follow from the mean electronic permittivity. The principal indices are listed lowest first, and the birefringence is their spread.", "Tensors have x along a and y in the plane of a and b, and a Born tensor is that of the atom at its site's listed position, with a row for each direction of the field.", "The listed frequencies are harmonic, at Γ and transverse, with each degenerate set given once. Stability away from Γ wasn't calculated.", "The static permittivity is for a cell that keeps its shape, so it leaves out any part from a piezoelectric strain.", "The values leave out spin–orbit coupling.", "The remaining notes are on the crystal's structure and ground state.", "Without spin–orbit coupling, a narrow gap in r²SCAN+rVV10 of a compound of Sb, Te, Hg or Tl can be too wide as well as too narrow.", "With spin–orbit coupling a gap in r²SCAN+rVV10 is usually too narrow, so it needn't be nearer the real one than the gap without."], "caution": "Some of these results are doubtful; see the notes after them.", "values": {"static_permittivity": 11.7, "electronic_permittivity": 9.55, "ionic_permittivity": 2.16, "refractive_index": 3.09, "principal_refractive_indices": [3.066, 3.066, 3.138], "birefringence": 0.072, "reflectance_below_the_gap": 0.261, "electronic_polarisability_Å3_per_formula_unit": 37.4, "static_permittivity_tensor": [[11.6, 0, 0], [0, 11.6, 0], [0, 0, 11.9]], "electronic_permittivity_tensor": [[9.4, 0, 0], [0, 9.4, 0], [0, 0, 9.85]], "born_charges_e": [{"site": "Zn", "mean": 1.95, "tensor": [[2.03, -0.49, 0], [0.49, 2.03, 0], [0, 0, 1.8]]}, {"site": "Ge", "mean": 2.47, "tensor": [[2.34, 0, 0], [0, 2.34, 0], [0, 0, 2.71]]}, {"site": "Te", "mean": -1.59, "tensor": [[-1.6, 0.27, -0.29], [0.27, -1.6, -0.29], [-0.29, -0.29, -1.58]]}], "infrared_active_frequencies_cm-1": [58, 74, 101, 169, 179, 181, 206, 226], "permittivity_that_each_adds": [0.26, 0.0, 0.09, 0.0, 0.88, 0.46, 0.14, 0.33], "other_optical_frequencies_cm-1": [74, 105, 130, 142, 188], "highest_polar_longitudinal_frequency_cm-1": 233}, "structure": {"cell": {"a": 6.056, "c": 11.534}, "sites": [["Zn", "4d", 0, 0.5, 0.25], ["Ge", "2a", 0, 0, 0], ["Te", "8i", 0.2398, 0.2398, 0.3828]], "relaxed_in": "r²SCAN+rVV10", "starting_structure": "a calculated one, made by putting other elements into a structure from the Materials Project or the Crystallography Open Database and relaxing it with the learned potential PET-OMat"}, "ground_state": {"method": "r²SCAN+rVV10", "program": "dft", "energy_above_hull_meV_per_atom": 17, "magnetic_order": "none"}, "notes_on_the_results": {"notes": ["The least direct gap is only 1.18 eV in r²SCAN+rVV10, whose gaps are usually too narrow, so the electronic permittivity and the figures that grow with it may be too large. In our tests r²SCAN's ε∞ was 7% above measurement in GaAs, but 29% in Cu₂O, whose band edge has d states.", "Of the 2.16 that the ions add to the mean permittivity, 0.88 comes from the vibration at 179 cm⁻¹ (kinetic energy 60% Zn and 40% Te), 0.46 from that at 181 cm⁻¹ (76% Zn and 23% Te) and 0.33 from that at 226 cm⁻¹ (74% Ge and 25% Te). The lowest vibration that adds 0.1 or more is at 58 cm⁻¹ (73% Te and 23% Zn), and adds 0.26. The polar vibrations' mean frequency, weighted by what each adds and taken over inverse squares, is 125 cm⁻¹.", "The lowest optical vibration's kinetic energy is 73% Te and 23% Zn, and the highest one's 74% Ge and 25% Te."]}, "run_times": {"this_property": ["r²SCAN+rVV10 finite-difference Γ-point phonons with their ground state (7 atoms, 5×5×5 k-mesh): 71 s on 4 vCPUs (AMD EPYC 9R45).", "r²SCAN DFPT permittivity and Born charges with their ground state (7 atoms, 5×5×5 k-mesh, 7×7×7 k-mesh for the density and further k-points of its own for the field's response): 37 s on 16 vCPUs (AMD EPYC).", "Together these used 15 vCPU-minutes."]}}